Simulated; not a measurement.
{"material": "amorphous La₀.₈Sr₀.₂O₁.₄ on GaN", "family": "amorphous insulators on GaN and silicon carbide", "design": {"channel": "GaN", "host": "La", "guest": "Sr", "share": 0.2, "nitrogen": 0}, "what": "one cell of amorphous La₀.₈Sr₀.₂O₁.₄", "formula": "La32Sr8O56", "method": "Quenched from the melt with the learned potential PET-MAD, which also gave the vibrations, and relaxed with its cell in r²SCAN (our DFT code). The gap with vibrations is from one snapshot, so its difference from the gap at rest is noisy. A gap is at Γ. It passes over one filled level for every 20 anions, and up to as many empty ones that are spread over fewer than ten atoms. The optical permittivity is from r²SCAN in VASP.", "check_against_measurements": {"summary": "Barriers for holes were compared with 18 photoemission values from three groups, mostly of simple oxides on GaN. A change of insulator within one group's values was 0.63 eV off, against 1.03 eV for predicting no change, but among the metal oxides alone it was hardly better than predicting no change. Barriers for electrons failed the same check (1.6 eV off, no better than no change), and oxynitrides, the interface's own dipole and the other properties are unchecked.", "properties": {"barrier for holes": {"bar": "missed, with an error in a change of 0.63 eV, where 0.5 was allowed and predicting no change gives 1.03", "least_change_taken_as_resolved": "0.65 eV"}}, "failed": {"barrier for electrons": "an error in a change of 1.63 eV, against a bar of 0.50 and 1.60 for predicting no change"}}, "known_limit": "Against 12 measured cases on GaN and SiC, ten of this method's conduction edges were within about 0.8 eV, as often high as low. MgO's was about 3 eV too low, and that of an oxide of Al and Ti 1.5 eV too high. So a change in the barrier for electrons between insulators was no better than predicting none.", "caveats": ["By our own rule, a cell is partly crystallised if its cations' strongest Bragg peak is over half a perfect crystal's. Glassy ones have 0.15 to 0.4 of it, and some lie between.", "The hybrid's gaps of these glasses can miss those of real films by about 2 eV either way. Silica's is 9.9 eV against a measured 8.9 (Afanas'ev and Stesmans, 2000), and MgO's barriers on GaN are 2.3 eV for holes and 0.1 for electrons, against a measured 1.2 and 2.8 (Supardan and colleagues, 2019)."], "quench_ps": 13.8, "partly_crystallised": false, "density_g_cm3": 5.328, "optical_permittivity_zz": 3.728, "gap_ev": {"r2scan": 3.412, "hse06": 4.348, "dielectric_dependent_pbe0": 5.234, "dielectric_dependent_pbe0_with_vibrations": 4.976}, "cations": {"La": {"anions_around": 5.906, "median_bond_angstrom": 2.442}, "Sr": {"anions_around": 5.625, "median_bond_angstrom": 2.521}}, "largest_force_left_ev_angstrom": 0.154, "structure_from_learned_potential": {"lattice_angstrom": [[12.391, 0.0, 0.0], [0.0, 12.391, 0.0], [0.0, 0.0, 12.391]], "sites_fractional": [["O", 0.5974, 0.5486, 0.1734], ["La", 0.4297, 0.8973, 0.3505], ["Sr", 0.5852, 0.2716, 0.3544], ["O", 0.8646, 0.5892, 0.5835], ["La", 0.9296, 0.4484, 0.4509], ["La", 0.6081, 0.0698, 0.1569], ["O", 0.9739, 0.5692, 0.8273], ["O", 0.3888, 0.6094, 0.0404], ["O", 0.8961, 0.8285, 0.8412], ["O", 0.647, 0.2632, 0.1804], ["La", 0.2336, 0.7213, 0.8072], ["O", 0.3444, 0.2656, 0.4052], ["La", 0.6825, 0.9256, 0.4753], ["O", 0.2794, 0.5198, 0.3733], ["La", 0.0335, 0.9072, 0.9304], ["La", 0.5801, 0.5875, 0.988], ["La", 0.1746, 0.2042, 0.4884], ["O", 0.3088, 0.8063, 0.4696], ["La", 0.4266, 0.5397, 0.2405], ["O", 0.3104, 0.9468, 0.2083], ["Sr", 0.4633, 0.7558, 0.5905], ["La", 0.1204, 0.4704, 0.7127], ["O", 0.7862, 0.3386, 0.3969], ["O", 0.142, 0.3493, 0.8646], ["O", 0.1044, 0.8592, 0.7571], ["Sr", 0.3144, 0.2556, 0.7609], ["O", 0.6865, 0.4143, 0.6282], ["O", 0.5244, 0.4561, 0.3871], ["Sr", 0.8854, 0.7131, 0.4332], ["O", 0.4326, 0.3702, 0.8846], ["La", 0.8149, 0.1988, 0.9863], ["O", 0.1344, 0.6412, 0.6353], ["O", 0.1494, 0.2193, 0.2127], ["O", 0.7714, 0.5839, 0.3324], ["O", 0.0582, 0.8239, 0.4969], ["O", 0.9916, 0.0316, 0.3114], ["O", 0.6476, 0.1394, 0.9682], ["O", 0.6486, 0.9153, 0.2606], ["La", 0.8252, 0.4811, 0.7433], ["La", 0.3114, 0.7842, 0.1115], ["La", 0.2869, 0.4596, 0.9751], ["La", 0.9919, 0.1986, 0.7441], ["O", 0.3406, 0.8261, 0.718], ["O", 0.8345, 0.8806, 0.3761], ["O", 0.2179, 0.3447, 0.6098], ["La", 0.756, 0.4374, 0.1791], ["O", 0.6726, 0.7297, 0.0538], ["La", 0.9676, 0.7489, 0.6813], ["La", 0.6536, 0.5517, 0.484], ["O", 0.9385, 0.3535, 0.6231], ["O", 0.3181, 0.099, 0.6524], ["O", 0.8218, 0.0946, 0.1475], ["O", 0.4633, 0.3032, 0.6326], ["O", 0.446, 0.1402, 0.0958], ["O", 0.621, 0.7405, 0.4511], ["La", 0.1825, 0.3991, 0.2559], ["La", 0.5341, 0.2878, 0.0235], ["O", 0.0273, 0.5882, 0.3505], ["O", 0.2679, 0.0429, 0.4299], ["O", 0.2714, 0.537, 0.8041], ["La", 0.8603, 0.931, 0.2083], ["O", 0.6737, 0.4172, 0.0085], ["O", 0.8505, 0.116, 0.656], ["O", 0.1838, 0.743, 0.242], ["Sr", 0.7899, 0.9757, 0.7734], ["O", 0.3493, 0.3866, 0.1525], ["La", 0.5359, 0.448, 0.7388], ["Sr", 0.1521, 0.9231, 0.3266], ["O", 0.9081, 0.3178, 0.1108], ["Sr", 0.8363, 0.6904, 0.9594], ["O", 0.0848, 0.0937, 0.6064], ["O", 0.0512, 0.3229, 0.3847], ["O", 0.9329, 0.0745, 0.8825], ["La", 0.4485, 0.1238, 0.5249], ["O", 0.8937, 0.5524, 0.0855], ["La", 0.993, 0.4269, 0.9792], ["O", 0.5017, 0.9406, 0.5255], ["La", 0.7593, 0.2505, 0.5687], ["O", 0.1804, 0.7915, 0.9793], ["O", 0.8859, 0.3237, 0.8532], ["O", 0.8219, 0.8696, 0.6107], ["O", 0.49, 0.0879, 0.3183], ["La", 0.9664, 0.2043, 0.2513], ["La", 0.6497, 0.724, 0.2424], ["La", 0.2301, 0.9407, 0.6126], ["La", 0.328, 0.1425, 0.2327], ["O", 0.6471, 0.1293, 0.4953], ["La", 0.3729, 0.4228, 0.51], ["O", 0.1317, 0.4989, 0.0991], ["O", 0.6715, 0.5695, 0.8196], ["O", 0.488, 0.5581, 0.599], ["Sr", 0.9467, 0.9894, 0.5111], ["La", 0.1797, 0.6754, 0.4469], ["O", 0.951, 0.8115, 0.0882], ["La", 0.035, 0.652, 0.1687], ["O", 0.4562, 0.7367, 0.2431]]}, "structure_after_r2scan": {"lattice_angstrom": [[12.466, 0.548, 0.539], [0.548, 12.325, -0.281], [0.539, -0.281, 12.311]], "sites_fractional": [["O", 0.6235, 0.5707, 0.1395], ["La", 0.4185, 0.8899, 0.3295], ["Sr", 0.638, 0.2232, 0.306], ["O", 0.8607, 0.5775, 0.6046], ["La", 0.9285, 0.4343, 0.4662], ["La", 0.5984, 0.0001, 0.1161], ["O", 0.9614, 0.5653, 0.8461], ["O", 0.3738, 0.641, 0.9817], ["O", 0.8888, 0.845, 0.8453], ["O", 0.7398, 0.0819, 0.1796], ["La", 0.248, 0.7273, 0.8072], ["O", 0.3167, 0.2842, 0.3813], ["La", 0.6637, 0.9238, 0.4688], ["O", 0.3024, 0.533, 0.3655], ["La", 0.0239, 0.9289, 0.9395], ["La", 0.5535, 0.6783, 0.0084], ["La", 0.1666, 0.2207, 0.5071], ["O", 0.2933, 0.8147, 0.4619], ["La", 0.4547, 0.5285, 0.2329], ["O", 0.2933, 0.9429, 0.2047], ["Sr", 0.4543, 0.7516, 0.5605], ["La", 0.1193, 0.4795, 0.72], ["O", 0.7649, 0.3359, 0.4366], ["O", 0.1561, 0.3748, 0.8747], ["O", 0.1102, 0.8674, 0.7552], ["Sr", 0.3295, 0.2718, 0.7515], ["O", 0.6732, 0.431, 0.6632], ["O", 0.551, 0.4403, 0.3622], ["Sr", 0.855, 0.7167, 0.4745], ["O", 0.4477, 0.3592, 0.876], ["La", 0.8191, 0.1826, 0.0216], ["O", 0.139, 0.6467, 0.6421], ["O", 0.1754, 0.2477, 0.1703], ["O", 0.7977, 0.5559, 0.3483], ["O", 0.0328, 0.8248, 0.5087], ["O", 0.976, 0.0413, 0.3349], ["O", 0.6667, 0.1072, 0.957], ["O", 0.6144, 0.8923, 0.2867], ["La", 0.8123, 0.4915, 0.7659], ["La", 0.2685, 0.776, 0.1168], ["La", 0.2872, 0.4706, 0.9735], ["La", 0.9623, 0.2057, 0.7438], ["O", 0.3484, 0.8298, 0.7128], ["O", 0.8441, 0.7916, 0.3029], ["O", 0.2378, 0.3593, 0.6069], ["La", 0.7633, 0.4462, 0.194], ["O", 0.6649, 0.8084, 0.0596], ["La", 0.9798, 0.7677, 0.6881], ["La", 0.657, 0.522, 0.4871], ["O", 0.9851, 0.3618, 0.6338], ["O", 0.3031, 0.1177, 0.6404], ["O", 0.9682, 0.065, 0.0915], ["O", 0.4835, 0.2902, 0.6004], ["O", 0.4514, 0.1231, 0.0736], ["O", 0.6364, 0.722, 0.4507], ["La", 0.1906, 0.4134, 0.2674], ["La", 0.5296, 0.2656, 0.0126], ["O", 0.0457, 0.5585, 0.3698], ["O", 0.268, 0.0586, 0.4163], ["O", 0.3022, 0.5295, 0.7874], ["La", 0.878, 0.9494, 0.2108], ["O", 0.6625, 0.3079, 0.1255], ["O", 0.817, 0.1435, 0.6658], ["O", 0.1426, 0.7518, 0.2625], ["Sr", 0.7678, 0.9969, 0.7931], ["O", 0.3784, 0.4041, 0.1265], ["La", 0.5054, 0.4967, 0.7618], ["Sr", 0.1421, 0.9311, 0.3561], ["O", 0.9102, 0.319, 0.1304], ["Sr", 0.8413, 0.713, 0.9713], ["O", 0.0718, 0.0893, 0.6031], ["O", 0.0616, 0.3111, 0.377], ["O", 0.9161, 0.0817, 0.8694], ["La", 0.4358, 0.1275, 0.4917], ["O", 0.8756, 0.5663, 0.1003], ["La", 0.9953, 0.4301, 0.9909], ["O", 0.4835, 0.9399, 0.5091], ["La", 0.6861, 0.2512, 0.5882], ["O", 0.1876, 0.8244, 0.9686], ["O", 0.8745, 0.3378, 0.8815], ["O", 0.7961, 0.8848, 0.5972], ["O", 0.4882, 0.0881, 0.2944], ["La", 0.0134, 0.1949, 0.2261], ["La", 0.6856, 0.7205, 0.2525], ["La", 0.2322, 0.9539, 0.6212], ["La", 0.3253, 0.138, 0.2231], ["O", 0.6389, 0.113, 0.474], ["La", 0.3833, 0.4217, 0.4983], ["O", 0.1285, 0.5159, 0.1087], ["O", 0.6432, 0.5841, 0.8566], ["O", 0.4832, 0.559, 0.5877], ["Sr", 0.9233, 0.0115, 0.527], ["La", 0.1709, 0.677, 0.4468], ["O", 0.9529, 0.8124, 0.0823], ["La", 0.9969, 0.657, 0.207], ["O", 0.4431, 0.7286, 0.2049]]}, "run_times": ["r²SCAN and HSE06 on the channel's crystal in our DFT code (4 atoms): 11 s on 16 vCPUs (Intel Xeon).", "melt, quench and vibrations of the glass with PET-MAD, 6 runs (96 atoms): 636 to 1,810 s each on 4 vCPUs (AMD EPYC, Intel Xeon).", "r²SCAN relaxation of the glass in our DFT code, 6 runs (96 atoms): 175 to 1,143 s each on 16 vCPUs (Intel Xeon).", "levels of the glass in our DFT code, once with HSE06 and twice with dielectric-dependent PBE0, 6 runs (96 atoms): 514 to 843 s each on 16 vCPUs (Intel Xeon).", "melt and quench of the insulator on the channel with PET-MAD, 10 runs (273 atoms): 1,053 to 2,240 s each on 16 vCPUs (AMD EPYC).", "r²SCAN relaxation of the stack in our DFT code, 10 runs (363 atoms): 537 to 1,832 s each on 16 vCPUs (AMD EPYC, Intel Xeon)."]}